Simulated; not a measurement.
{"formula": "PtSnF6", "space_group": "C2/m", "property": "phonon spectrum", "method": {"name": "harmonic phonons by finite displacements in r²SCAN+rVV10", "program": "The DFT code for the forces and phonopy 4.13 for the interpolation, with our own scripts for the force constants and sums", "known_error": "In our tests of r²SCAN on insulators without moments, the highest optical frequency at Γ, without any longitudinal shift, was typically 1.3% from the measured one (91 crystals) and the entropy at 298 K 1.2% (62), with nine in ten within about 6 and 4%, but one soft polar mode was 30% too low."}, "notes": ["The force constants are from frozen waves at 6 distinct wavevectors, on a superlattice that is at least 9 Å across.", "The LO–TO splitting is from Born charges and ε∞ found by perturbation theory with r²SCAN.", "The optical frequencies at Γ are without the shift of the longitudinal modes.", "The sums over the modes are given whether or not the crystal survives to each temperature, and leave out anharmonicity and thermal expansion.", "An instability between the calculated wavevectors could be missed, as could a weak one to a uniform strain.", "The Debye temperature is that of a Debye spectrum with the same mean frequency, and can lie far from the usual one, which rests on the sound waves.", "The dispersion's lines are in the reciprocal axes of the conventional cell, and run from Γ up to the wave that doubles the primitive cell. A point with * is interpolated, which is least sure for the lowest branches, and can make a real mode imaginary. At ζ = 0 the longitudinal modes have their shift for that direction. On a superlattice under 10 Å across, a low mode with * can be off by half or more, as one was in our test of HfVGe. Here the interpolation may well make the lowest modes too soft.", "Wavevectors q are in the reciprocal axes of the conventional cell.", "The values leave out spin–orbit coupling.", "The remaining notes are on the crystal's structure and ground state.", "In our tests on compounds of Rh, Ir, Pd, Pt or Au with oxygen or a halogen, the gap in r²SCAN+rVV10 was typically 30 to 50% narrower than HSE06's, which may itself be too wide.", "With spin–orbit coupling a gap in r²SCAN+rVV10 is usually too narrow, so it needn't be nearer the real one than the gap without."], "caution": "Some of these results are doubtful; see the notes after them.", "values": {"has_imaginary_modes": false, "highest_frequency_cm-1": 699, "optical_frequencies_at_gamma_cm-1": [47, 110, 128, 132, 147, 175, 184, 194, 213, 219, 220, 319, 326, 375, 398, 536, 546, 547, 569, 628, 672], "highest_longitudinal_frequency_at_gamma_cm-1": 699, "frequencies_at_zone_boundary_cm-1": {"q = (1, 0, 0)": [23, 36, 55, 61, 106, 129, 132, 146, 158, 190, 207, 214, 220, 221, 293, 316, 394, 423, 535, 546, 548, 582, 630, 683], "q = (1, 0, 1/2)": [37, 45, 87, 100, 104, 111, 120, 131, 135, 158, 209, 210, 234, 242, 327, 347, 369, 393, 518, 538, 563, 615, 630, 684], "q = (1/2, 1/2, 0)": [45, 49, 84, 92, 107, 110, 136, 139, 169, 170, 183, 196, 225, 249, 336, 359, 360, 381, 518, 553, 571, 614, 626, 682], "q = (0, 0, 1/2)": [48, 64, 79, 85, 102, 109, 118, 145, 152, 161, 185, 220, 240, 253, 345, 350, 366, 370, 519, 558, 562, 620, 623, 673], "q = (1/2, 1/2, 1/2)": [53, 61, 69, 88, 117, 134, 140, 148, 159, 165, 171, 191, 229, 251, 304, 326, 388, 407, 536, 546, 557, 594, 623, 677]}, "dispersion_cm-1": {"(ζ, 0, 0)": {"ζ = 0": [0, 0, 0, 47, 110, 128, 131, 157, 175, 187, 194, 213, 220, 220, 319, 326, 375, 414, 536, 546, 550, 569, 628, 691], "ζ = 1/4*": [20, 22, 28, 50, 110, 129, 130, 155, 166, 188, 201, 212, 220, 220, 315, 325, 379, 415, 535, 546, 549, 569, 629, 690], "ζ = 1/2*": [30, 36, 48, 54, 108, 127, 131, 152, 157, 189, 210, 210, 219, 220, 305, 321, 386, 418, 535, 547, 548, 572, 631, 688], "ζ = 3/4*": [27, 39, 55, 58, 106, 128, 131, 148, 157, 190, 208, 213, 220, 221, 296, 318, 391, 421, 535, 547, 548, 578, 631, 684], "ζ = 1": [23, 36, 55, 61, 106, 129, 132, 146, 158, 190, 207, 214, 220, 221, 293, 316, 394, 423, 535, 546, 548, 582, 630, 683]}, "(0, ζ, 0)": {"ζ = 0": [0, 0, 0, 47, 110, 131, 133, 147, 175, 184, 213, 219, 220, 241, 319, 326, 376, 398, 546, 547, 569, 628, 630, 672], "ζ = 1/4*": [8, 36, 59, 71, 98, 126, 136, 143, 178, 180, 187, 210, 233, 240, 336, 338, 368, 386, 529, 562, 566, 627, 630, 674], "ζ = 1/2*": [30, 58, 84, 93, 100, 114, 134, 140, 169, 174, 183, 197, 224, 249, 341, 346, 366, 381, 518, 557, 571, 618, 630, 677], "ζ = 3/4*": [38, 61, 64, 81, 90, 128, 131, 146, 160, 184, 185, 211, 218, 239, 312, 323, 385, 410, 525, 544, 566, 596, 630, 681], "ζ = 1": [23, 36, 55, 61, 106, 129, 132, 146, 158, 190, 207, 214, 220, 221, 293, 316, 394, 423, 535, 546, 548, 582, 630, 683]}, "(0, 0, ζ)": {"ζ = 0": [0, 0, 0, 47, 110, 128, 131, 154, 175, 194, 199, 213, 220, 253, 319, 326, 375, 404, 536, 546, 569, 605, 628, 673], "ζ = 1/8*": [15, 18, 26, 56, 103, 126, 134, 152, 174, 190, 192, 220, 221, 253, 322, 330, 373, 402, 531, 550, 567, 607, 628, 673], "ζ = 1/4*": [30, 39, 49, 75, 92, 122, 132, 147, 168, 177, 189, 219, 230, 253, 328, 339, 367, 394, 525, 556, 563, 611, 627, 673], "ζ = 3/8*": [42, 61, 63, 89, 91, 117, 122, 145, 159, 166, 186, 220, 237, 253, 337, 353, 358, 383, 521, 559, 561, 616, 625, 673], "ζ = 1/2": [48, 64, 79, 85, 102, 109, 118, 145, 152, 161, 185, 220, 240, 253, 345, 350, 366, 370, 519, 558, 562, 620, 623, 673]}}, "density_of_states": {"bin_width_cm-1": 40, "percent_of_modes": [2, 11, 9, 15, 9, 9, 3, 2, 6, 6, 2, 0, 0, 10, 4, 7, 2, 2]}, "mean_frequency_cm-1": 288, "mean_frequency_by_element_cm-1": {"Pt": 138, "Sn": 210, "F": 326}, "debye_temperature_of_the_mean_frequency_K": 553, "widest_gap_cm-1": 95, "branch_groups": [{"branches": 14, "range_cm-1": [0, 253], "kinetic_energy_percent": {"F": 65, "Pt": 19, "Sn": 16}}, {"branches": 4, "range_cm-1": [293, 423], "kinetic_energy_percent": {"F": 85, "Sn": 10}}, {"branches": 5, "range_cm-1": [518, 632], "kinetic_energy_percent": {"F": 95}}, {"branches": 1, "range_cm-1": [672, 699], "kinetic_energy_percent": {"F": 77, "Sn": 23}}], "zero_point_energy_meV_per_atom": 53.6, "vibrational_free_energy_meV_per_atom": {"50 K": 53, "100 K": 50, "200 K": 35, "298 K": 12, "600 K": -98, "1000 K": -300}, "vibrational_entropy_J_per_K_mol_atoms": {"50 K": 3.3, "100 K": 9.1, "200 K": 18.9, "298 K": 26.5, "600 K": 42.1, "1000 K": 54.4}, "isochoric_heat_capacity_J_per_K_mol_atoms": {"50 K": 5.5, "100 K": 11.1, "200 K": 17.4, "298 K": 20.5, "600 K": 23.6, "1000 K": 24.4}, "isochoric_specific_heat_at_298_K_J_per_g_K": 0.383, "mean_on_site_force_constant_N_per_m": {"Pt": 412, "Sn": 544, "F": 163}, "rms_displacement_along_one_axis_at_298_K_Å": null, "rms_displacement_along_one_axis_at_0_K_Å": {"Pt": 0.034, "Sn": 0.037, "F": 0.068}, "rms_displacement_by_axis_at_298_K_Å": null}, "structure": {"cell": {"a": 8.936, "b": 5.595, "c": 4.811, "beta": 109.67}, "sites": [["Pt", "2a", 0, 0, 0], ["Sn", "2d", 0, 0.5, 0.5], ["F", "4i", 0.3107, 0, 0.595], ["F", "8j", 0.0948, 0.2462, 0.8111]], "relaxed_in": "r²SCAN+rVV10", "starting_structure": "a calculated one from the Alexandria database"}, "ground_state": {"method": "r²SCAN+rVV10", "program": "dft", "energy_above_hull_meV_per_atom": 91, "magnetic_order": "none"}, "notes_on_the_results": {"notes": ["The zone's boundary is listed only where a wave doubles the cell. The softest mode there has 51% of its kinetic energy on Pt, 27% on Sn and 21% on F, and moves the atoms mostly along b.", "In the interpolation, a few waves near zero frequency give 20% of the atoms' mass-weighted mean square displacement when warm. So the displacements at 298 K are unsettled and may be far off, and those at 0 K and the sums at 50 to 200 K are less sure than the rest.", "The displacements at 0 K are rough, since they rest on long waves that slide layers, chains or molecules past one another.", "The remaining notes are on the crystal's structure and ground state.", "The crystal's relaxation moved far from the starting structure.", "The crystal's relaxation began in space group P-1 with 8 atoms in the primitive cell, and ended within 0.03 Å of the higher symmetry of space group C2/m."]}, "run_times": {"this_property": ["r²SCAN+rVV10 single point (8 atoms, 240 k-points): 15 s on 4 vCPUs (Intel Xeon).", "r²SCAN+rVV10 single point, 68 runs: from 4 s (8 atoms, 240 k-points) to 43 s (16 atoms, 120 k-points) on 16 vCPUs, summing to 14 min.", "r²SCAN DFPT permittivity and Born charges with their ground state (8 atoms, 150 k-points, further k-points of its own for the field's response): 11 s on 16 vCPUs (AMD EPYC).", "phonopy, phonon spectrum and thermal properties from given force constants (8 atoms): 3 s on 4 vCPUs (Intel Xeon).", "phonopy, phonon density of states from given force constants (8 atoms): 2 s on 4 vCPUs (AMD EPYC).", "phonopy, phonon dispersion from given force constants (8 atoms): 1 s on 4 vCPUs (AMD EPYC).", "Together these used 3.8 vCPU-hours."]}}